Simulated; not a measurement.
{"formula": "Au2(SeO3)2(SeO4)", "space_group": "Cmc2_1", "property": "point defect", "of": {"defect": "O vacancy", "site": ["O", "4a", 0, 0.2897, 0.8111]}, "method": {"name": "DD-RSH-CAM supercell at one k-point, with the atoms held where r²SCAN+rVV10 left them after a search in PBEsol, and corrected for its size", "program": "VASP 6.6.1, with our DFT code for the band gap and the permittivities, and pydefect 0.10.1 for the correction", "known_error": "Seven anion vacancies' levels were 0.2 eV from measured ones on average."}, "notes": ["Only the nearest neighbours are listed, so longer bonds may be left out.", "The remaining notes are on the crystal's structure and ground state.", "In our tests on compounds of Rh, Ir, Pd, Pt or Au with oxygen or a halogen, the gap in r²SCAN+rVV10 was typically 30 to 50% narrower than HSE06's, which may itself be too wide."], "caution": "Some of these results are doubtful; see the notes after them.", "structure": {"cell": {"a": 16.738, "b": 6.293, "c": 8.269}, "sites": [["Au", "8b", 0.1597, 0.0324, 0], ["Se", "4a", 0, 0.1351, 0.6558], ["Se", "8b", 0.1605, 0.4587, 0.3785], ["O", "4a", 0, 0.2349, 0.476], ["O", "4a", 0, 0.2897, 0.8111], ["O", "8b", 0.0793, 0.0362, 0.1783], ["O", "8b", 0.1533, 0.3461, 0.0219], ["O", "8b", 0.1698, 0.2776, 0.535], ["O", "8b", 0.2402, 0.0287, 0.8212]], "relaxed_in": "r²SCAN+rVV10", "starting_structure": "a measured one from the Crystallography Open Database"}, "values": {"host_band_gap_eV": 3.99, "stable_charges": [2, 0], "further_charges_may_be_stable": true, "transition_levels": [{"charges": "+2/0", "above_valence_band_eV": 1.66, "below_conduction_band_eV": 2.32}]}, "ground_state": {"method": "r²SCAN+rVV10", "program": "our DFT code", "energy_above_hull_meV_per_atom": 8, "magnetic_order": "none"}, "notes_on_the_results": {"notes": ["Charges from +2 to 0 were calculated, in a supercell of 90 atoms whose images lie 10.4 Å apart. There, at one mean-value k-point, away from Γ, VASP relaxed about 13 defect structures with PBEsol, and then, with r²SCAN+rVV10, the best at each charge that the defect held. A relaxation stops, often at its first step in the second functional, once it is predicted to gain under 4 meV more in the first or 8 meV in the second, and that gain is counted. One that runs out of steps may have up to 50 meV left. The size correction (after Kumagai and Oba) uses a static permittivity of 4.3 to 8.4 by axis. Of three sites it is on the one that is lowest at a charge of +2, by 0.76 and 0.87 eV in PBEsol. Its other charges were started only there, and on another site its levels may differ. Of the six sites that O has, only three were calculated.", "VASP then ran DD-RSH-CAM on three of the defect's structures and on the perfect cell, with the atoms held. Those are the states that were stable in r²SCAN or might become so, and the hybrid hasn't tested any other charge. The valence-band top is the perfect cell's highest level, moved by r²SCAN's step from its k-point to the true top, and the gap of 4.0 eV is DD-RSH-CAM's by our DFT code. These values leave out spin–orbit coupling, which widens the ground state's gap by 0.08 eV. DD-RSH-CAM's share of exact exchange falls from 100% at short range to 23% at long range, which is the inverse of the crystal's electronic permittivity, and is half way between at 0.4 Å. Where a band edge is made of d levels whose shell isn't full, DD-RSH-CAM's gap can be far too wide: by 1 to 3 eV in the monoxides from MnO to NiO (Liu et al., 2020, J. Phys.: Condens. Matter 32, 015502). In our tests it is 0.7 eV too wide in TiO₂, whose shell is empty, and in LiCoO₂, whose cobalt has no moment, it is 6.5 eV where HSE06 gives 4.2.", "As the Fermi level rises through the gap, the defect's charge goes from +2 to 0. (+2/0) lies 1.66 eV above the valence-band top and 2.32 eV below the conduction-band bottom. It takes more than one electron at once (negative U), and there the charge +1 lies 0.61 eV higher. No negative state was found to be stable in the gap.", "Counting from the valence-band top, the study from r²SCAN+rVV10's energies, in HSE06's gap of 2.7 eV, has (+2/0) at 0.58 eV. That puts (+2/0) 2.09 eV below HSE06's conduction-band bottom.", "At a charge of +2, one O atom nearby moves 1.2 Å, and then has 1 Se at 1.60 Å, while one other O atom moves 1.1 Å towards the site. At a charge of 0, its nearest Se (at first 1.61 Å away) moves about 0.2 Å inwards.", "At a charge of 0, DD-RSH-CAM leaves a force of 1.9 eV/Å, net of any in the perfect cell, on an atom, so that state might gain up to some tenths of an eV by relaxing.", "Where this defect's charge is +2 or +1, an atom has left its site, or a carrier lies some way off, so the defect has no clear centre. The size correction's point charge is then put at whichever of several places, among the defect's parts, makes the correction largest. One point charge describes so extended a defect only roughly, so those energies and their levels are less sure.", "No run was made at a negative charge, since the search stops where PBEsol shows no level of the defect's own for more electrons, so such a state isn't ruled out.", "At +2 the search also started with the cation that has lost its O bonded to another anion nearby. The sites were compared without such starts, which only the reported one had. A lower form that none of the starts leads to isn't ruled out."]}, "run_times": {"this_property": ["Our DFT code, r²SCAN DFPT permittivity and Born charges with their ground state (30 atoms, 48 k-points, further k-points of its own for the field's response): 4.3 min on 16 vCPUs (AMD EPYC).", "Our DFT code, RPA@r²SCAN dielectric matrix at one q-point with its ground state (30 atoms, 3 k-points, 1,817 empty bands, 150 eV screening cutoff): 81 s on 16 vCPUs (AMD EPYC).", "Our DFT code, DD-RSH-CAM single point (30 atoms, 48 k-points): 3.3 min on 32 vCPUs (AMD EPYC).", "Our DFT code, r²SCAN single point (30 atoms, 24 k-points): 29 s on 4 vCPUs (AMD EPYC).", "Our DFT code, r²SCAN single point (30 atoms, 96 k-points): 18 s on 16 vCPUs (AMD EPYC).", "Our DFT code, r²SCAN single point with band energies (30 atoms, 24 k-points, bands at 49 k-points): 26 s on 16 vCPUs (AMD EPYC).", "Our DFT code, r²SCAN single point with band energies, 2 runs (30 atoms): 30 s (24 k-points, bands at 8 k-points) and 31 s (48 k-points, bands at 4 k-points) on 4 vCPUs.", "Our DFT code, HSE06 single point (30 atoms, 48 k-points): 2.3 min on 32 vCPUs (AMD EPYC).", "Our DFT code, r²SCAN DFPT Γ-point phonons, permittivity and Born charges with their ground state (30 atoms, 48 k-points, further k-points of its own for the field's response): 12 s on one H100 GPU.", "pydefect, finite-size charge corrections, 18 runs: 2 to 7 s each on 4 vCPUs, summing to 69 s.", "Its runs, timed or not, include those on the perfect crystal, and the semilocal search for the defect's structures."]}}